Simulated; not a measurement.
{"formula": "LuVO4", "space_group": "I4_1/amd", "property": "band gap's change with temperature", "method": {"name": "the non-adiabatic theory of Allen, Heine and Cardona, with r²SCAN's electrons and harmonic phonons from displaced atoms in a supercell", "program": "VASP 6.6.1, with our DFT code for the Born charges and the electronic permittivity; UPET 0.3.1 for the learned potentials; phonopy 4.13.0 to test the phonons; and our own scripts for the force constants, the longest polar waves and Fröhlich's estimate", "known_error": "In our tests on tetrahedral group IV, III–V and II–VI semiconductors, 12 slopes near 300 K were typically 12% off measurement, mostly too gentle, and 15 zero-point shifts 40% off (most against the values in Miglio et al., arXiv:2011.12765), mostly too large in size, but other crystals may err far more: in LiH the method missed nearly all of the gap's measured fall from 0 to 300 K."}, "notes": ["Each shift, and each change of the cell, is from the static crystal, whose atoms are at rest. A band edge's shift is positive upward in energy. The edges' wave vectors are the ground state's, and a real or warm crystal may order its valleys otherwise. Excitons, spin–orbit coupling and the phonons' anharmonicity are left out.", "The phonons were calculated in one supercell, of 48 atoms and with one wave vector for its electrons, and interpolated to a mesh of 12×12×12, with a correction for longer polar waves.", "A broadening of the levels by 20 meV leaves the polar phonons' part of the slope unsure by about 20%, and usually too steep.", "With Lu, spin–orbit coupling can change an edge and its shift.", "Those runs hold the 4f electrons of Lu in the core.", "Fröhlich's binding, αħω, is what the field of the polar phonons alone would give a carrier at its band edge, and is only for comparison. Its mass is the square of the mean of √m over directions and over the edge's bands, a polar phonon's energy from the edge.", "The remaining notes are on the crystal's structure and ground state.", "In our tests on thirteen oxides of pentavalent V, the gap in r²SCAN was from 13% narrower than the measured one to 30% wider, and more often wider."], "caution": "Some of these results are doubtful; see the notes after them.", "structure": {"origin_choice": 2, "cell": {"a": 7.016, "c": 6.215}, "sites": [["Lu", "4a", 0, 0.75, 0.125], ["V", "4b", 0, 0.25, 0.375], ["O", "16h", 0, 0.0631, 0.1996]], "relaxed_in": "r²SCAN", "starting_structure": "a measured one from the Crystallography Open Database"}, "values": {"slope_at_300_K_meV_per_K": null, "zero_point_shift_meV": null, "shift_at_300_K_meV": null, "change_from_0_to_300_K_meV": null, "band_gap_at_300_K_in_r²SCAN_eV": null, "by_vibrations_at_a_fixed_lattice": {"slope_at_300_K_meV_per_K": -0.69, "zero_point_shift_meV": -463, "shift_at_300_K_meV": -585}, "valence_edge_at_a_fixed_lattice": {"at": "Γ", "slope_at_300_K_meV_per_K": 0.48, "zero_point_shift_meV": 278, "shift_at_300_K_meV": 367}, "conduction_edge_at_a_fixed_lattice": {"at": "Γ", "slope_at_300_K_meV_per_K": -0.21, "zero_point_shift_meV": -184, "shift_at_300_K_meV": -218}, "frohlich_coupling": {"hole": 5.6, "electron": 2.8}, "frohlich_binding_meV": {"hole": 328, "electron": 166}, "frohlich_mass_m_e": {"hole": 4.9, "electron": 1.3}, "mean_electronic_permittivity": 4.1, "mean_static_permittivity": 12.3, "mean_polar_phonon_meV": 59, "mean_phonon_meV": 48, "rms_displacement_along_one_axis_pm": {"O": {"0 K": 6.0, "300 K": 9.3}, "V": {"0 K": 3.6, "300 K": 6.5}, "Lu": {"0 K": 3.0, "300 K": 6.8}}}, "ground_state": {"method": "r²SCAN", "program": "our DFT code", "energy_above_hull_meV_per_atom": 0, "band_gap_eV": 3.32, "magnetic_order": "none"}, "notes_on_the_results": {"notes": ["The crystal distorts, or has imaginary modes at rest or under a slight strain, in the learned potential PET-MAD, which relaxes the structure in place of DFT.", "The thermal expansion is left out, since in the learned potential PET-OMat, which relaxes the structure in place of DFT, the crystal's phonons, averaged over its pulls and pushes, have an imaginary mode of 36i cm⁻¹.", "It may be unstable, or turn so under a slight strain, but a potential can also invent such a mode.", "Without the expansion there are no totals, and the values at a fixed lattice aren't those of a real crystal.", "Halving that mesh moves the shifts at 0 and 300 K by 12 and 0 meV, and the slope by 0.06 meV/K.", "A hole couples so strongly that it may well trap itself, which this theory leaves out.", "In VASP's runs for the vibrations, the gap between the wave vectors of the ground state's edges is 3.25 eV before any shift."]}, "run_times": {"this_property": ["Our DFT code, r²SCAN single point (12 atoms, 4×4×4 k-mesh): 17 s on 4 vCPUs (Intel Xeon).", "Our DFT code, r²SCAN DFPT permittivity and Born charges with their ground state (12 atoms, 4×4×4 k-mesh, further k-points of its own for the field's response): 43 s on 4 vCPUs (Intel Xeon).", "The learned potential PET-MAD, relaxation, and quasi-harmonic phonons in supercells (12-atom unit cell): 1.8 min on 4 vCPUs (AMD EPYC).", "The learned potential PET-OMat, relaxation, and quasi-harmonic phonons in supercells (12-atom unit cell): 84 s on 4 vCPUs (AMD EPYC)."]}}